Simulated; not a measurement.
{"property": "adsorption energy", "adsorbate": "NH2", "adsorbate_name": "amino radical", "adsorbate_formula": "H2N", "surface": "bare CoSi₂(111), ending in a Si–Co–Si trilayer", "series": ["Adsorption of NHx on bare CoSi₂(111), ending in a Si–Co–Si trilayer, changing the number of H", "Adsorption of the radicals CH3, NH2, OH and F on bare CoSi₂(111), ending in a Si–Co–Si trilayer, changing the element", "Adsorption of NH2 on bare silicides and aluminides, changing the compound"], "definition": "The energy of the slab with one adsorbate, less those of the relaxed clean slab and the free adsorbate, so that a negative one means binding. It has no zero-point, thermal or spin–orbit term.", "method": "Plane-wave PAW DFT, with a dipole correction and Gaussian smearing of 0.2 eV, extrapolated to none. r²SCAN+rVV10 relaxed the slabs at a cutoff of 570 eV with a shifted 3×3 mesh. rev-vdW-DF2, vdW-DF2 and RPBE each relaxed the lowest structure and its references again, with no search of its own (so a looser form may be lower in it) and with the slab scaled to its own lattice, at 510 eV (570 for vdW-DF2). The free adsorbate is in a box, at Γ with 0.01 eV of smearing. The DFT code's cutoffs are the middle of a smooth edge, and its single points have its search for lower electronic states. The slab's runs have no spin, and that with the adsorbate was tested for a magnetic state.", "slab": "The slab was cut from the bulk crystal, with 3 Si–Co–Si trilayers. The lowest is held at the bulk's places. Its cell has 54 Si and 27 Co, and one adsorbate on one side, which is 0.91 per nm².", "search": "The learned potential PET-MAD with D3 and another learned potential proposed poses from 208 starts and 24 further moves. DFT took a few steps in 10 trials, and went on to relax 2. The search was for the whole molecule, and didn't look for its reactions, whose products may lie much lower. Starts were put in contact, so a barrier may lie between the gas and a structure here.", "known_errors": "This sort of face wasn't checked against measurements. On others r²SCAN+rVV10 mostly bound small adsorbates too strongly, with mean errors of 23% for atoms, radicals and CO on bare metals, 31% for other molecules there and 41% on bare conducting compounds. Against the RPA on its own structures, on Cu, Ru, Mo and TiN, r²SCAN+rVV10 bound molecules more strongly by 0.42 eV on average (44%, in 38 cases), and atoms and radicals by 0.45 eV (12%, in 17). rev-vdW-DF2 did so by 21% and 13%. In 70 random cases, two searches that were at least as thorough as this one differed by over 0.05 eV in five (by up to 1.2 eV, or about 50%), and in a sixth only one of them found a minimum with the molecule whole. So a lower structure is missed in a few per cent or more. In 25 cases, 1.3 to 2 times the area moved the energy by 0.02 eV on average (1%), and 0.19 at most. On ten metallic faces two more held layers moved CO's and O's energies by 0.06 eV on average (2%), and by 0.13 at most.", "adsorption_energy_eV": {"r²SCAN+rVV10": -3.67, "rev-vdW-DF2": -3.58, "vdW-DF2": -2.91, "RPBE": -3.05}, "agreement": "The 4 functionals agree on the sign. They span 0.76 eV, or 21% of r²SCAN+rVV10's value.", "in_r²SCAN+rVV10": {"geometry": {"about": "A bond here is a distance within 0.4 Å of the sum of two covalent radii, or 0.3 Å with H.", "binding": "Its N is bonded to 1 Co and 1 Si of the surface.", "bonds_to_the_surface": {"adsorbate N (which had bonds to 2 H) to surface Si": {"ang": [1.77], "bond_index_ICOBI": [0.77]}, "adsorbate N (which had bonds to 2 H) to surface Co": {"ang": [2.06], "bond_index_ICOBI": [0.28]}}, "height_of_its_lowest_N_over_the_outermost_Si_ang": 1.28, "its_most_changed_bonds_free_and_adsorbed_ang": {"N–H": [[1.026, 1.014], [1.026, 1.014]]}, "angles_free_and_adsorbed_deg": {"at its bonded N": [[102.8], [110.7]]}, "largest_move_in_the_slab_but_for_H_ang": {"Co": 0.2}, "shortest_distance_to_its_periodic_images_ang": 9.59}, "parts_of_the_energy_eV": {"straining_the_slab": 0.2, "straining_the_adsorbate": 0.05, "joining_the_two_in_those_shapes": -3.92}, "rVV10's_term_within_the_whole_eV": -0.14, "bader_charges_e": {"net_on_the_adsorbate's_atoms": -0.65, "at_its_closest_bonds_before_and_after": {"surface Si": [0.41, 1.11], "adsorbate N (which had bonds to 2 H)": [-0.67, -1.48], "surface Co": [-1.02, -0.62]}}, "dipole_of_the_free_adsorbate_debye": 1.77, "work_function_clean_and_covered_eV": [5.33, 4.74], "d_band_centre_of_the_clean_site_from_the_fermi_level_eV": {"Co": -1.27}, "moments_muB": {"free_adsorbate": 1.0, "clean_slab": 0.0, "slab_with_the_adsorbate": 0.0, "of_which_on_the_adsorbate_by_hirshfeld": 0.0}, "vibrations": {"about": "Harmonic and unscaled. The slab is fixed but for atoms bonded to the adsorbate (unless 6.5 or more times as heavy as their partner), so some modes are partly the slab's. The zero-point change is with all of it fixed. The adsorbed list has only modes with over 12% of their kinetic energy on the adsorbate. Modes against the surface are rough, and those under 100 cm⁻¹ aren't listed.", "free_per_cm": [3455, 3361, 1531], "adsorbed_per_cm": [3563, 3467, 1559, 795, 760, 747, 696, 366, 314, 214, 170, 166], "change_of_zero_point_energy_on_adsorption_eV": 0.22}, "structure": {"about": "In Å, from the slab's nearest atom, with z along the outward normal.", "cell_ang": [[11.259, 0.0, 0.0], [-5.629, 9.75, 0.0], [0.0, 0.0, 25.0]], "adsorbate": ["N -1.02 0.59 1.33", "H -0.68 1.36 1.90", "H -1.52 -0.09 1.90"], "nearest_atoms_of_the_slab": ["Si 0.00 0.00 0.00", "Co -2.00 1.15 -0.39", "Si -3.94 0.04 0.07", "Si -2.00 3.40 0.07", "Si -1.97 -1.01 -1.36", "Si -0.11 2.21 -1.36", "Co 1.79 1.13 -0.68", "Co -0.08 -2.11 -0.68", "Si -1.96 -3.21 0.03", "Si 1.80 3.30 0.03"]}}, "as_the_other_functionals_relaxed_it": {"rev-vdW-DF2": {"lattice_longer_by_percent": 0.8, "bond_from_its_N_to_Si_ang": 1.79}, "vdW-DF2": {"lattice_longer_by_percent": 3.1, "bond_from_its_N_to_Si_ang": 1.8}, "RPBE": {"lattice_longer_by_percent": 1.6, "bond_from_its_N_to_Si_ang": 1.8}}, "orbital_levels_from_the_vacuum_eV": {"about": "An empty level within 1.2 eV of the vacuum is left out.", "r²SCAN+rVV10": {"free_adsorbate": {"highest_filled": -7.51, "lowest_empty": -3.56}}}, "runs_below": "They are those on the slab with its adsorbate, and any that ran out of memory. The references' had like inputs, and are left out with their warnings. The first steps were stopped after six on purpose, which the DFT code can call a failure.", "run_times": ["relaxations with a learned potential, and not DFT (84 atoms): 20 s on one shared H100.", "search for poses with the learned potential PET-MAD-S 1.6.0 and D3 (84 atoms): 541 s on 16 vCPUs (Intel Xeon).", "r²SCAN+rVV10 first steps from several poses in the DFT code, 2 runs (84 atoms): 948 to 2,151 s each on 8 vCPUs (Intel Xeon).", "run in the DFT code that needed more memory: 1,177 s on 8 vCPUs (Intel Xeon).", "r²SCAN+rVV10 first steps from several poses in the DFT code (84 atoms): 883 s on 16 vCPUs (AMD EPYC).", "r²SCAN+rVV10 relaxation (84 atoms): 297 s on 8 vCPUs (Intel Xeon).", "r²SCAN+rVV10 forces at displaced structures, for vibrations, in the DFT code (84 atoms): 5,999 s on 8 vCPUs (Intel Xeon).", "r²SCAN+rVV10 single point (84 atoms): 896 s on 16 vCPUs (Intel Xeon).", "rev-vdW-DF2 relaxation (84 atoms): 292 s on 8 vCPUs (Intel Xeon).", "rev-vdW-DF2 single point (84 atoms): 154 s on 8 vCPUs (Intel Xeon).", "vdW-DF2 relaxation (84 atoms): 296 s on 8 vCPUs (Intel Xeon).", "vdW-DF2 single point (84 atoms): 67 s on 8 vCPUs (AMD EPYC).", "RPBE relaxation (84 atoms): 99 s on 8 vCPUs (AMD EPYC).", "RPBE single point (84 atoms): 63 s on 8 vCPUs (AMD EPYC)."]}